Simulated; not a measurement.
{"formula": "Y2RhSbO7", "space_group": "Imma", "property": "Seebeck coefficient against doping and temperature", "of": {"carriers": "holes"}, "method": {"name": "Boltzmann equation at a constant relaxation time, on HSE06's bands with spin–orbit coupling, as our own script fitted them to its levels and r²SCAN's", "program": "The DFT code and BoltzTraP2 26.3.1", "known_error": "In our only tests with gaps over 1 eV in r²SCAN, on three oxides and TiCoSb, whose gaps reach 2.2 eV, it fell short of all 14 measured coefficients, typically by a third."}, "notes": ["BoltzTraP2 interpolated the bands from 111 k-points that symmetry leaves distinct, and misses further points near the edges by about 1 meV.", "Each mass is that of one parabolic band with as many holes and the same conductivity or Seebeck coefficient.", "The values without an axis are for grains of all orientations side by side.", "While one sign of carrier conducts, the coefficient depends on how the relaxation time changes with energy, and not on its length. The second set of values has scattering in proportion to the density of states, which in doped crystals missed measurements by more, nearly always falling short, and sometimes had the wrong sign.", "The highest power factor is sought among the dopings of 10¹⁷ to 10²¹ per cm³ that give the coefficient the carriers' own sign, and leave the Fermi level within 0.5 eV of the gap.", "Doping only moves the Fermi level in the static crystal's bands, which is crude at 10²¹ per cm³. Phonon drag and polarons are left out, and whether the crystal can be so doped or so heated isn't calculated.", "The remaining notes are on the crystal's structure and ground state.", "In our tests on compounds of Rh, Ir, Pd, Pt or Au with oxygen or a halogen, the gap in r²SCAN was typically 30 to 50% narrower than HSE06's, which may itself be too wide."], "structure": {"cell": {"a": 7.197, "b": 7.319, "c": 10.195}, "sites": [["Y", "4a", 0, 0, 0], ["Y", "4c", 0.25, 0.25, 0.25], ["Rh", "4d", 0.25, 0.25, 0.75], ["Sb", "4b", 0, 0, 0.5], ["O", "4e", 0, 0.25, 0.1286], ["O", "4e", 0, 0.25, 0.4232], ["O", "4e", 0, 0.25, 0.8486], ["O", "16j", 0.2056, 0.0332, 0.6261]], "relaxed_in": "r²SCAN", "starting_structure": "a guess, made by putting other elements into another crystal's structure, and relaxing or resizing it with learned potentials"}, "values": {"net_doping_per_cm3": [1e+18, 1e+19, 1e+20, 1e+21], "seebeck_coefficient_microvolt_per_K": {"300 K": [555, 358, 173, 50], "600 K": [647, 449, 255, 89], "900 K": [695, 497, 300, 117]}, "seebeck_coefficient_with_scattering_by_density_of_states_microvolt_per_K": {"300 K": [499, 303, 126, 8], "600 K": [587, 389, 197, 36], "900 K": [636, 438, 242, 64]}, "seebeck_coefficient_by_axis_microvolt_per_K": {"a": {"300 K": [559, 362, 178, 58], "600 K": [657, 459, 265, 101], "900 K": [708, 510, 314, 131]}, "b": {"300 K": [551, 354, 169, 37], "600 K": [635, 437, 242, 70], "900 K": [678, 480, 283, 95]}, "c": {"300 K": [552, 355, 170, 44], "600 K": [640, 442, 248, 79], "900 K": [685, 486, 290, 103]}}, "conductivity_over_relaxation_time_1e18_per_ohm_m_s": {"300 K": [0.017, 0.17, 1.7, 13], "600 K": [0.015, 0.15, 1.5, 12], "900 K": [0.013, 0.13, 1.2, 9.9]}, "conductivity_over_relaxation_time_by_axis_1e18_per_ohm_m_s": {"a": {"300 K": [0.023, 0.23, 2.3, 20], "600 K": [0.022, 0.22, 2.1, 18], "900 K": [0.019, 0.19, 1.9, 16]}, "b": {"300 K": [0.011, 0.11, 1.1, 7.2], "600 K": [0.0091, 0.091, 0.88, 6.1], "900 K": [0.0071, 0.071, 0.68, 4.9]}, "c": {"300 K": [0.017, 0.17, 1.7, 12], "600 K": [0.015, 0.15, 1.4, 10], "900 K": [0.012, 0.12, 1.1, 8.7]}}, "fermi_level_below_the_valence_band_top_eV": {"300 K": [-0.1, -0.04, 0.03, 0.19], "600 K": [-0.26, -0.14, -0.02, 0.17], "900 K": [-0.45, -0.27, -0.09, 0.14]}, "conductivity_mass_in_electron_masses": {"300 K": [1.6, 1.6, 1.7, 2.1], "600 K": [1.9, 1.9, 1.9, 2.4], "900 K": [2.2, 2.2, 2.3, 2.8]}, "seebeck_mass_in_electron_masses": {"300 K": [1.6, 1.6, 1.6, 1.7], "600 K": [1.6, 1.6, 1.6, 1.6], "900 K": [1.6, 1.6, 1.6, 1.5]}, "highest_power_factor_over_relaxation_time_1e10_W_per_m_K2_s": {"300 K": 5.2, "600 K": 12, "900 K": 16}, "doping_at_that_power_factor_per_cm3": {"300 K": 2e+20, "600 K": 4e+20, "900 K": 5e+20}, "seebeck_coefficient_at_that_power_factor_microvolt_per_K": {"300 K": 136, "600 K": 158, "900 K": 175}, "gap_of_these_bands_eV": 2.75}, "ground_state": {"method": "r²SCAN", "program": "dft", "energy_above_hull_meV_per_atom": 0, "magnetic_order": "none"}, "notes_on_the_results": {"notes": ["The bands are r²SCAN's, corrected by a fit to HSE06's own levels at 36 k-points. Near the edges the fit misses a point that is left out of it by about 8 meV, on average.", "The bands have a gap of 2.75 eV, against a gap of 1.36 eV in r²SCAN with spin–orbit coupling.", "Within 0.3 eV of their top, the valence bands have maxima at the zone-boundary point k = (0, 0, 1) (one valley). Here k is in the reciprocal axes of the conventional cell. Valleys with a barrier of under 15 meV between them count as one."]}, "run_times": {"this_property": ["r²SCAN+SOC single point with band energies, 6 runs (22 atoms, 48 k-points): from 14 s (bands at 6 k-points) to 46 s (bands at 57 k-points) on 16 vCPUs (AMD EPYC), summing to 2.7 min.", "Gaussian-process model of a hybrid's correction to the bands, 3 runs: 1 s each on 4 vCPUs (Intel Xeon), summing to 3 s.", "HSE06+SOC single point with band energies, 4 runs (22 atoms, 16 k-points, light settings): from 41 s to 58 s (both of those: bands at 6 k-points) on 32 vCPUs (AMD EPYC), summing to 3.4 min.", "BoltzTraP2, band interpolation and Boltzmann transport (22 atoms, 10 bands, 111 irreducible k-points): 5 s on 4 vCPUs (AMD EPYC).", "BoltzTraP2, band interpolation and search for valleys (22 atoms, 10 bands, 111 irreducible k-points): 3 s on 4 vCPUs (AMD EPYC).", "Together these used 2.6 vCPU-hours."]}}